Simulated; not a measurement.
{"formula": "Ba2CaBi2", "space_group": "Cmc2_1", "property": "self-trapping of a carrier as a small polaron", "of": {"carrier": "hole"}, "method": {"name": "r²SCAN+rVV10 supercell at one k-point, searched from several distortions in PBEsol, with the carrier's self-interaction avoided by taking its energy from an orbital of the distorted, neutral cell and its forces from a run with a twentieth of it", "program": "VASP 6.6.1, with our DFT code for the permittivities", "known_error": "In 34 cases in oxides and halides, of which only three were free holes, it agreed with measurement on whether a carrier traps itself."}, "notes": ["A starting distortion around a single atom was calculated for Bi, and for no other element.", "Only a few of the crystal's bonds and sites were distorted, so a trap elsewhere isn't ruled out.", "The values leave out spin–orbit coupling.", "The remaining notes are on the crystal's structure and ground state.", "Without spin–orbit coupling, the gap in r²SCAN+rVV10 of a compound of Pb, Bi or Po can be far wider than the real one, as it is in PbTe and Bi₂Te₃.", "With spin–orbit coupling a gap in r²SCAN+rVV10 is usually too narrow, so it needn't be nearer the real one than the gap without."], "structure": {"cell": {"a": 5.169, "b": 19.292, "c": 8.694}, "sites": [["Ba", "4a", 0, 0.0361, 0], ["Ba", "4a", 0, 0.2018, 0.3338], ["Ca", "4a", 0, 0.404, 0.1521], ["Bi", "4a", 0, 0.1762, 0.7428], ["Bi", "4a", 0, 0.438, 0.7903]], "relaxed_in": "r²SCAN+rVV10", "starting_structure": "a calculated one from the Alexandria database"}, "values": {"trapping_energy_eV": 0.0}, "ground_state": {"method": "r²SCAN+rVV10", "program": "our DFT code", "energy_above_hull_meV_per_atom": 1, "magnetic_order": "none"}, "notes_on_the_results": {"notes": ["The supercell has 50 atoms, and its images lie 13.2 Å apart. In that cell, at one mean-value k-point, away from Γ, VASP relaxed two starting distortions with PBEsol, in which none bound the hole, and then the likeliest of them with r²SCAN+rVV10. In r²SCAN+rVV10, at that k-point, the undistorted cell's highest filled orbital is 84% on Bi, 9% on Ba and 7% on Ca, counting only what lies within spheres about the atoms.", "No self-trapped hole was found. From the likeliest starting structure it spread too far to count as localised in both functionals, even when the forces that it exerts on the atoms were artificially increased. So the trapping energy is given as 0. A large polaron, wider than the cell, isn't ruled out."]}, "run_times": {"this_property": ["Our DFT code, r²SCAN single point, 2 runs (10 atoms): 14 s (24 k-points) and 33 s (120 k-points) on 4 vCPUs (AMD EPYC).", "Our DFT code, r²SCAN single point with band energies, 2 runs (10 atoms, 24 k-points): 16 s (bands at 8 k-points) and 36 s (bands at 49 k-points) on 4 vCPUs (AMD EPYC).", "Our DFT code, r²SCAN DFPT Γ-point phonons, permittivity and Born charges with their ground state (10 atoms, 48 k-points, 324-point k-mesh for the density and further k-points of its own for the field's response): 2.6 min on 16 vCPUs (AMD EPYC).", "pydefect, finite-size charge corrections, 2 runs: 2 to 3 s each on 4 vCPUs (AMD EPYC)."]}}